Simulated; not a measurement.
{"formula": "CoIn2IO8", "space_group": "Cmmm", "property": "relaxed structure and formation energy", "method": {"name": "r²SCAN", "program": "our DFT code", "known_error": "On oxides and halides in our tests, it missed measured formation enthalpies by 0.07 eV per atom and volumes by 1% on average. Its competing phases and elements may have used any of our builds. Put on one zero, their energies agreed within 0.13 meV per atom in nine of ten, but about one magnetic run in fifty ended in another state."}, "notes": ["A learned potential took the relaxation's first steps, and DFT finished it. No distortion of lower symmetry was looked for, except any that an order of spins or orbitals brings, so the crystal may be unstable against one.", "The values with spin–orbit coupling rest on a further run, with no atom moved and the spins started along c. All the others leave it out.", "The hull is built from a list of measured and predicted phases of these elements, in the same method. Most of those were relaxed by a learned potential and then loosely by DFT, which in a few left the potential's cell as it was.", "In our tests the cohesive energies of 22 transition metals missed by 0.4 eV per atom on average, and a compound carries its elements' errors in proportion.", "A label such as O1 counts that element's sites, in the structure's order.", "Our list of phases has no other structure of this formula, so none was compared.", "Its gap is called direct or indirect in the zone of the magnetic cell, which is twice as large as the crystal's primitive cell and folds its bands.", "r²SCAN can choose the wrong magnetic order, or give one to a crystal that really has none."], "caution": "Some of these results are doubtful; see the notes after them.", "structure": {"cell": {"a": 6.509, "b": 6.874, "c": 6.391}, "sites": [["Co", "2a", 0, 0, 0], ["In", "4l", 0, 0.5, 0.2434], ["I", "2d", 0, 0, 0.5], ["O", "4g", 0.2826, 0, 0], ["O", "4h", 0.2892, 0, 0.5], ["O", "8n", 0, 0.1808, 0.2775]], "relaxed_in": "r²SCAN", "before_relaxation": {"source": "a calculated one from the Alexandria database", "space_group": "Cmmm", "cell": {"a": 6.587, "b": 6.993, "c": 6.457}, "sites": [["Co", "2a", 0, 0, 0], ["In", "4l", 0, 0.5, 0.2432], ["I", "2d", 0, 0, 0.5], ["O", "4g", 0.2828, 0, 0], ["O", "4h", 0.2902, 0, 0.5], ["O", "8n", 0, 0.1796, 0.2761]]}}, "values": {"formation_energy_eV_per_atom": -1.101, "energy_above_hull_meV_per_atom": 44, "cohesive_energy_eV_per_atom": 3.89, "band_gap_eV": 1.16, "gap_is_direct": false, "least_direct_gap_eV": 1.2, "density_g_per_cm3": 6.31, "volume_Å3_per_atom": 11.91, "magnetic_order": "antiferromagnetic", "kind_of_order_is_decided_in_this_method": true, "net_moment_μB_per_formula_unit": 0.0, "formation_energy_with_spin_orbit_eV_per_atom": -1.092, "band_gap_with_spin_orbit_eV": 1.16, "dimensions_of_bonding": 3, "is_polar": false, "nearest_neighbours_Å": {"Co–O": 1.84, "I–O": 1.88, "In–O": 2.1}, "neighbours": {"Co": "6 O (2 at 1.84 and 4 at 2.17 Å, the nearest two 180° apart) [CoO₆ octahedron, uneven bonds, angles 70 to 110°]", "In": "6 O (2 at 2.10, 2 at 2.14 and 2 at 2.20 Å) [InO₆ octahedron, angles 80 to 98°]", "I": "6 O (2 at 1.88 and 4 at 1.89 Å) [IO₆ octahedron, angles 82 to 98°]", "O1": "1 Co at 1.84 Å and 2 In at 2.10 Å", "O2": "1 I at 1.88 Å and 2 In at 2.14 Å", "O3": "1 I at 1.89 Å, 1 Co at 2.17 Å and 1 In at 2.20 Å"}, "shortest_distances_of_other_pairs_Å": {"In–In": 3.11, "Co–In": 3.61}, "lowest_mixture_of_other_formulas": [{"formula": "InIO4", "space_group": "P2_1/c", "share_of_atoms": 0.5, "formation_energy_eV_per_atom": -0.958, "structure_is_by_analogy": true}, {"formula": "CoO2", "space_group": "Pnnm", "share_of_atoms": 0.25, "formation_energy_eV_per_atom": -1.12, "structure_is_from": "our own calculations"}, {"formula": "In2O3", "space_group": "Ia-3", "share_of_atoms": 0.208, "formation_energy_eV_per_atom": -1.851, "structure_is_from": "the Materials Project"}, {"formula": "O2", "space_group": "C2/m", "share_of_atoms": 0.042, "formation_energy_eV_per_atom": -0.028, "structure_is_from": "the Materials Project"}], "energy_above_that_mixture_meV_per_atom": 44}, "repeats": [{"of": "relaxation and ground state", "report": ["VASP relaxed CoIn₂IO₈ again in r²SCAN, from our DFT code's structure but with its own starting spins, with VASP's own PAW files and energies of the elements. Our DFT code's values are in brackets.", "It has space group Cmmm, with a = 6.503 Å (6.509 Å), b = 6.868 Å (6.874 Å), c = 6.385 Å (6.391 Å), and no atom shifted by more than 0.006 Å within the cell.", "Formation energy: −1.126 eV per atom (−1.101).", "Volume: 11.88 Å³ per atom (11.91).", "Gap: 1.18 eV (1.16).", "Net moment: 0.00 μB per formula unit (0.00).", "Largest site moment: 2.87 μB (2.86).", "Magnetism: antiferromagnetic, with no net moment. Spins are opposed in half of the Co–Co pairs at 4.73 Å and in all at 6.39 Å. The spins form alternating (111) layers, 3.8 Å apart. The moments within atomic spheres, whose radii are about 0.4 of each atom's shortest bond and so grow with it, are Co ±2.87, O1 ±0.21, O3 ±0.06 μB.", "This is the lowest state found from seven collinear starts. On the structure relaxed from parallel spins, rougher runs with fewer k-points give the states these energies in meV per Co, by the share of Co–Co pairs that are opposed: this order (half at 4.73 Å and all at 6.39 Å), −30; half at 4.73 Å and none at 6.39 Å, −22; none at 4.73 Å and all at 6.39 Å, −17.1; all at 4.73 Å and all at 6.39 Å, −16.3; parallel, 0. With the full k-points, and relaxed only where that promised a gain, this state lies 28 meV per Co below parallel spins. Relaxing this order promised next to no gain, so its structure is the one to which the parallel start relaxed. The list leaves out further states, from −6.2 up."], "run_times": {"this_calculation": ["The learned potential PET-OMat, finite-difference Hessian to precondition DFT's relaxation, 2 runs (12 atoms): 7 to 9 s each on 4 vCPUs (AMD EPYC)."]}}], "notes_on_the_results": {"notes": ["Through its 6 O, Co shares edges with 2 I, and corners with 8 In. Through its 6 O, In shares edges with 2 In, and corners with 4 Co and 4 I. Through its 6 O, I shares edges with 2 Co, and corners with 8 In.", "The formation energy is relative to ferromagnetic fcc Co (lower in r²SCAN than its usual form), tetragonal In, solid I₂ and O₂ molecules.", "Without a U, the gap in r²SCAN of a compound with moments on an open d shell can be several times too narrow."]}, "run_times": {"relaxation_and_ground_state": ["The learned potential PET-OMat, first guess at the structure, which DFT may not use (12 atoms): 7 s on 4 vCPUs (Intel Xeon).", "Our DFT code, r²SCAN single point, 10 runs: from 5 s (12 atoms, 96 k-points, light settings) to 23 s (12 atoms, 300 k-points) on 4 vCPUs, summing to 1.9 min.", "Our DFT code, r²SCAN single point, 3 runs (24 atoms, spin-polarised): from 10 s (48 k-points, light settings) to 12 s (128 k-points) on 16 vCPUs (Intel Xeon), summing to 32 s.", "Our DFT code, r²SCAN relaxation, 2 runs (12 atoms, 144 k-points, 7 steps): 9 s and 14 s (spin-polarised) on 16 vCPUs (Intel Xeon).", "Our DFT code, r²SCAN single point with band energies, 3 runs (24 atoms, spin-polarised): from 9 s (24 k-points, bands at 12 k-points) to 31 s (128 k-points, bands at 93 k-points) on 16 vCPUs (Intel Xeon), summing to 68 s.", "Our DFT code, r²SCAN+SOC single point with band energies (24 atoms, 24 k-points, bands at 12 k-points): 20 s on 16 vCPUs (Intel Xeon).", "Together these used 46 vCPU-minutes."]}}